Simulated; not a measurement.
{"title": "HF turning NH₂ into NH₃, on AlN(10-10), with one OH on each top Al and one H on each top N (after 1 HF)", "sort": "an anion's removal by an acid", "process": "chemical etching, by neutral molecules or atoms in a vacuum, with no ions, light or solvent", "equation": "*Al + *NH₂ + HF(g) → *Al–F + NH₃(g)", "notation": "A star marks an atom that is bound to the rest of the solid, a dot a dangling bond, and (g) one molecule or atom in the gas. A cation is written with every halogen that touches it, shared ones included, and without its other anions, so that isn't its valence.", "surface": "AlN(10-10), with one OH on each top Al and one H on each top N. The surface had already been through *Al + *NH + HF(g) → *Al–F + *NH–H. Each earlier step gave the lowest such product that a search found, whatever its barrier.", "molecules": ["HF, hydrogen fluoride"], "series": [{"series": "A molecule parts over two of the surface's atoms (the etchant: HF; the proton's relay: none; the earlier steps: 1 × HF on one anion; the atoms to which its halves are drawn: a cation and NH₂)", "what_changes": "the surface and its site", "here": "AlN(10-10), with one OH on each top Al and one H on each top N; Al and NH₂"}, {"series": "A molecule parts over two of the surface's atoms (the etchant: HX; the proton's relay: none; the surface: AlN(10-10), with one OH on each top Al and one H on each top N; the earlier steps: 1 × HX on one N; the atoms to which its halves are drawn: Al and NH₂)", "what_changes": "the halogen X", "here": "F"}], "method": {"slab": "The slab was cut from the bulk crystal, with 4 bilayers and the same ending on its back. That and the lowest 2 bilayers are held. The best arrangements from annealing with the learned potential PET-MAD-S were at most 0.01 eV lower in DFT. For this record DFT relaxed all but the 66 held atoms of the slab's 134 (Al₄₈N₄₈H₂₅O₁₂F), in a periodic cell of 10.56 by 9.95 Å at 118° (0.93 nm²) that is 27.5 Å high. The cell's sides and the held atoms' places were set beforehand, with our DFT code, another plane-wave PAW code.", "dft": "Plane-wave PAW DFT in VASP 6.6.1, with a cutoff of 500 eV, the Γ point alone, Gaussian smearing of 0.01 eV and a dipole correction. Each gas is one molecule in a box, at the same cutoff. The PAW datasets are VASP's Al, F_GW_new, H_GW, N_GW_new and O_GW_new, whose projectors are applied in real space on slabs. Structures were converged on r²SCAN+rVV10's own forces, to 0.03 eV/Å unless a doubt says otherwise, by our optimiser, in which a learned potential only chooses the next point. Each energy is then a single point from a fresh start, with its total moment held at a whole number. Where a closed shell on a slab had orbitals that polarise easily, or a narrow gap, a start with opposed moments was tried too, and a triplet if that won, if the gap was narrow or, in r²SCAN+rVV10, if one atom had filled and empty levels close together. A molecule with a small gap was tried at other total moments. Other methods began from r²SCAN+rVV10's moments, and on a slab kept an open shell's total. The lowest state is given, and that search can miss a lower one. The values in HSE06-D3(BJ), rev-vdW-DF2 and RPBE are such single points on r²SCAN+rVV10's structures, and not those methods' own minima or saddles. RPBE has no dispersion term, so can put a state that dispersion binds, as it does a large adsorbed molecule, far too high. Short launches in RPBE start each run, seed its spins, and print the charges of r²SCAN+rVV10's orbitals, which they then hold still. Their energies and forces, of which VASP can warn, aren't used. HSE06's exact exchange is on VASP's coarser grid (PRECFOCK = Fast), which by an estimate puts about 1% of such cases off by 0.02 to 0.05 eV, or over 10% of a small value.", "search": "Paths were searched with the potential PET-MAD (PET-MAD-S 1.6, learned from r²SCAN without spin), with D3(BJ) added. From 5 choices of reacting atoms it relaxed 128 poses with the bonds half made, tried to climb from 6 of them to saddles, and drove the bonds from 16 other starts, and found 14 paths, repeats included. The choices were of these sorts: over two bonded atoms; over two atoms that aren't bonded. 2 of the lowest paths were then tried in DFT. The record gives one that runs downhill from the gas if there is one, and otherwise the lowest, preferring those without side reactions. A lower path, or another reaction altogether, may exist. Any barrier between the gas and the path's start wasn't searched for in DFT. Beside those counts, a second search from 26 new starts, with another learned potential, offered DFT no further path. The lowest product was also sought by a second search, from new starts.", "zero_point_terms": "They are harmonic, from the vibrations of 20 atoms at and around the reacting bonds, with all the others held. DFT's are from central differences of 0.03 Å, which soften the turning of an X–H, so that a free H₂'s or HF's reads up to about 200i cm⁻¹. "}, "known_errors": ["This sort of step hasn't been checked against measurements. Where 17 saddles from the same search were set against experiments, mostly for small molecules on silicon and metals, r²SCAN+rVV10's energy from the gas was off by 0.38 eV on average (70% of their mean size), and too low in 16. These checks, and any counts of repeated searches, are from calculations in our DFT code, another code. The quickest 26 of 28 steps that were searched afresh in both codes had the same sort of outcome, though in one a search found only a part of the path. Their r²SCAN+rVV10 barriers and other energies differed by a mean 0.018 eV (under 2%), and by at most 0.05 eV but for two reaction energies (0.13 and 0.28 eV), whose searches probably found different products. The other 2 weren't compared.", "In a random 44 steps with a whole barrier, a harder search from another seed moved that by a mean 0.04 eV (3%), and lowered no highest saddle by over 0.05 eV, but in two it found only a barrier 0.3 or 0.5 eV (5 or 48%) higher. Of eight with a partial or stray path, it lowered one by 1.05 eV (75% of those barriers' mean). Of 11 with no barrier, it gave a saddle in one. ", "Energies are electronic ones, extrapolated to no smearing, with no zero-point, thermal or entropy terms and no spin–orbit coupling. They hold for this slab and coverage, and the slab's size wasn't varied for this case.", "A surface that earlier steps prepared may not be in its lowest form. "], "doubts": ["Some of these results are doubtful; see the notes after them."], "reacting_bonds": {"mechanism_searched": "The molecule's F goes to Al. Its H goes to NH₂, which leaves as NH₃.", "site_and_mechanism": "over two atoms that aren't bonded", "bonds_to_form": ["Al87–F135", "N91–H136"], "bonds_to_break": ["F135–H136"], "bonds_free_to_break_or_stay": ["N91–Al74", "N91–Al76"]}, "outcome": "No saddle was found, and the barrier is unknown. A rough scan of the bonds' lengths rose 1.48 eV above both the path's start and the products apart.", "values": [{"quantity": "barrier", "definition": "No saddle was found, in r²SCAN+rVV10. The other methods didn't test that.", "eV": null}, {"quantity": "adsorption energy", "definition": "The energy of the adsorbed complex less that of the reactants apart. It's negative where the gas binds, before it reacts. Only places near the reacting sites were searched.", "eV": {"r²SCAN+rVV10": -0.81, "HSE06-D3(BJ)": -0.68, "rev-vdW-DF2": -0.72, "RPBE": -0.36}, "agreement": "The slab's 3 methods with dispersion agree on the sign, and span 0.13 eV, or 16% of r²SCAN+rVV10's value. RPBE, without dispersion, has the same sign as r²SCAN+rVV10.", "zero_point_term_to_add_eV": {"r²SCAN+rVV10": 0.08}}, {"quantity": "reaction energy", "definition": "The energy of the products apart less that of the reactants apart. It's negative where the step releases energy. The surface after was relaxed from this path's end, and may not be in its lowest form.", "eV": {"r²SCAN+rVV10": -1.33, "HSE06-D3(BJ)": -1.07, "rev-vdW-DF2": -1.26, "RPBE": -1.53}, "agreement": "The slab's 3 methods with dispersion agree on the sign, and span 0.26 eV, or 20% of r²SCAN+rVV10's value. RPBE, without dispersion, has the same sign as r²SCAN+rVV10.", "zero_point_term_to_add_eV": {"r²SCAN+rVV10": 0.0}}], "states": {"about": "All of these are r²SCAN+rVV10's, unless a key names another method. An atom's number is its place in the cell, and a bonded neighbour is any atom within about 1.3 times the sum of the covalent radii, which at a saddle can be a mere contact. Energies count from the surface before the step, with any arriving gas far away. Stiff vibrations are the harmonic ones above 1300 cm⁻¹, of the atoms around the reacting bonds alone. A slab's gap and edges are those of the whole thin slab at its k-points, surface states and underside included, so they aren't the material's own. Where a molecule has no bound empty level, its LUMO is a state of its box. The dipole is the whole cell's, and is positive where its positive end is on top. Bader's charges are from VASP's smooth valence density, in basins that critic2 found, and in tests lay up to 0.23 e from those of our DFT code (about 6% of Si's, and 10% of H's). ", "in_order": [{"state": "the surface before the step", "is": "a minimum", "lengths_Å": {"N91–Al74": 1.89, "N91–Al76": 1.87}, "stiff_vibrations_per_cm": [1680, 2912, 3244, 3332, 3336, 3694], "bonded_neighbours_Å": {"Al74": "N80 1.87, N67 1.87, N96 1.87, N91 1.89", "Al76": "N93 1.86, N69 1.87, N91 1.87, N82 1.87", "Al87": "O101 1.73, N93 1.90, N81 1.90, N83 1.90", "N91": "H134 1.03, H109 1.05, Al76 1.87, Al74 1.89"}, "bader_charges_e": {"Al74": 2.41, "Al76": 2.41, "Al87": 2.43, "N91": -1.86}, "gap_eV": {"r²SCAN+rVV10": 4.98, "HSE06-D3(BJ)": 5.88}, "band_edges_from_the_vacuum_eV": {"r²SCAN+rVV10": {"highest_filled": -7.03, "lowest_empty": -2.05}, "HSE06-D3(BJ)": {"highest_filled": -7.78, "lowest_empty": -1.9}}, "dipole_e_Å": -0.12}, {"state": "the arriving gas", "is": "a molecule of HF", "lengths_Å": {"F135–H136": 0.92}, "stiff_vibrations_per_cm": [4055], "bonded_neighbours_Å": {"F135": "H136 0.92", "H136": "F135 0.92"}, "bader_charges_e": {"F135": -0.77, "H136": 0.77}, "homo_lumo_gap_eV": {"r²SCAN+rVV10": 9.72, "HSE06-D3(BJ)": 10.73}}, {"state": "the adsorbed complex", "is": "a minimum off the path, the lowest that was found with the gas whole, which may lie at another site", "energy_eV": -0.81, "lengths_Å": {"F135–H136": 1.0, "H136–O101": 1.45, "H136–Al87": 2.48}, "stiff_vibrations_per_cm": [1699, 2625, 2825, 3309, 3329, 3343, 3550], "bonded_neighbours_Å": {"Al87": "O101 1.76, N83 1.89, N93 1.89, N81 1.89", "O101": "H102 0.97, Al87 1.76", "F135": "H136 1.00", "H136": "F135 1.00"}, "bader_charges_e": {"Al87": 2.43, "O101": -1.47, "F135": -0.82, "H136": 0.74, "sum over the atoms from the gas": -0.08}, "gap_eV": {"r²SCAN+rVV10": 5.12, "HSE06-D3(BJ)": 5.89}, "dipole_e_Å": -0.14}, {"state": "the path's start", "is": "a minimum", "energy_eV": -0.74, "lengths_Å": {"Al87–F135": 4.16, "N91–H136": 3.53, "F135–H136": 1.02, "N91–Al74": 1.89, "N91–Al76": 1.87}}, {"state": "the path's end", "is": "no minimum, but the point to which the atoms were dragged", "energy_eV": 0.69, "lengths_Å": {"Al87–F135": 2.34, "N91–H136": 1.14, "F135–H136": 1.31, "N91–Al74": 2.02, "N91–Al76": 2.02}, "other_bonds_since_the_reactants": "Al85–F135 formed"}, {"state": "the surface after the step", "is": "a minimum", "lengths_Å": {"Al87–F135": 3.73}, "stiff_vibrations_per_cm": [3298, 3324, 3720], "bonded_neighbours_Å": {"Al74": "F135 1.80, N80 1.84, N96 1.85, N67 1.86", "Al76": "F135 1.77, N82 1.83, N69 1.84, N93 1.85", "Al87": "O101 1.73, N81 1.89, N83 1.90, N93 1.90", "F135": "Al76 1.77, Al74 1.80"}, "bader_charges_e": {"Al74": 2.44, "Al76": 2.43, "Al87": 2.43, "F135": -0.92}, "gap_eV": {"r²SCAN+rVV10": 4.91, "HSE06-D3(BJ)": 5.88}, "band_edges_from_the_vacuum_eV": {"r²SCAN+rVV10": {"highest_filled": -7.18, "lowest_empty": -2.27}, "HSE06-D3(BJ)": {"highest_filled": -8.0, "lowest_empty": -2.12}}, "dipole_e_Å": -0.23, "other_bonds_since_the_reactants": "Al74–F135 and Al76–F135 formed"}, {"state": "the leaving gas", "is": "a molecule of NH₃", "lengths_Å": {"N91–H136": 1.01}, "stiff_vibrations_per_cm": [1662, 1662, 3443, 3565, 3565], "bonded_neighbours_Å": {"N91": "H136 1.01, H109 1.01, H134 1.01", "H136": "N91 1.01"}, "bader_charges_e": {"N91": -1.2, "H136": 0.39}, "homo_lumo_gap_eV": {"r²SCAN+rVV10": 6.21, "HSE06-D3(BJ)": 6.76}}]}, "structures": {"about": "Positions in Å of the reacting groups and the atoms that hold them, with the vacuum along +z. The minima and saddles are r²SCAN+rVV10's. The slab is periodic in its plane, so two bonded atoms may be printed a cell apart.", "the path's start": "N67 0.29 -0.53 14.47; N69 3.01 0.95 14.47; Al74 -0.06 0.05 16.21; Al76 2.75 1.52 16.24; N80 -0.94 1.69 16.19; N81 4.15 -1.25 16.31; N82 1.85 3.17 16.25; N83 6.92 0.20 16.22; Al87 5.30 -0.02 17.18; N91 1.48 0.53 17.19; N93 4.40 1.65 17.07; N96 -1.06 -1.27 17.07; O101 5.67 -0.42 18.82; H109 1.13 1.16 17.94; H134 1.70 -0.24 17.83; F135 2.64 1.91 19.72; H136 2.94 2.83 19.43", "the surface after the step": "N67 0.28 -0.53 14.45; N69 3.03 0.95 14.41; Al74 -0.08 0.01 16.19; Al76 2.80 1.59 16.12; N80 -0.90 1.65 16.22; N81 4.11 -1.24 16.32; N82 1.86 3.16 16.22; N83 6.90 0.21 16.24; Al87 5.27 -0.02 17.19; N93 4.38 1.65 17.08; N96 -1.09 -1.28 17.06; O101 5.58 -0.51 18.82; F135 1.60 0.42 16.70"}, "notes_on_the_results": {"doubts": ["Another proposed path, which might be lower, came to nothing in DFT. It reacted in another way first."]}, "run_times": ["search for the lowest product with the learned potential PET-MAD and D3(BJ), 2 runs (134 to 136 atoms): 568 to 661 s each on 16 vCPUs (AMD EPYC, Intel Xeon).", "r²SCAN+rVV10 relaxation in VASP, with the learned potential PET-MAD choosing the steps, 15 runs (132 to 136 atoms): 213 to 934 s each on 32 vCPUs (AMD EPYC, Intel Xeon).", "r²SCAN+rVV10 single point in VASP, after a rough start in RPBE, 17 runs (132 to 136 atoms): 185 to 388 s each on 32 vCPUs (AMD EPYC, Intel Xeon).", "r²SCAN+rVV10 relaxation of a molecule in VASP, with the learned potential PET-MAD choosing the steps, 3 runs (2 to 4 atoms): 79 to 112 s each on 8 vCPUs (AMD EPYC).", "r²SCAN+rVV10 single point of a molecule in VASP, after a rough start in RPBE, 3 runs (2 to 4 atoms): 94 to 103 s each on 8 vCPUs (AMD EPYC, Intel Xeon).", "relaxations with the learned potential PET-MAD and D3(BJ), 2 runs (132 to 134 atoms): 115 to 769 s each on 8 vCPUs (AMD EPYC, Intel Xeon).", "search for the step's paths with the learned potential PET-MAD and D3(BJ) (136 atoms): 3,701 s on 16 vCPUs (AMD EPYC).", "starts for a second search with the learned potential PET-MAD and D3(BJ) (136 atoms): 403 s on 8 vCPUs (AMD EPYC).", "searches for saddles and their ends with a learned potential, and not DFT (136 atoms): 140 s on one shared H100.", "r²SCAN+rVV10 search for saddles and their ends in VASP, with the learned potential PET-MAD choosing the steps (136 atoms): 15,430 s on 32 vCPUs (AMD EPYC).", "first guesses at the step's saddles with the learned potential PET-MAD and D3(BJ) (136 atoms): 287 s on 16 vCPUs (AMD EPYC).", "relaxations with a learned potential, and not DFT (132 atoms): 25 s on one shared H100.", "checks of the proposed structures with the learned potential PET-MAD and D3(BJ) (136 atoms): 44 s on 8 vCPUs (Intel Xeon).", "rev-vdW-DF2 single point in VASP, after a rough start in RPBE, 4 runs (132 to 136 atoms): 150 to 201 s each on 16 vCPUs (AMD EPYC).", "RPBE single point in VASP, after a rough start in RPBE, 4 runs (132 to 136 atoms): 114 to 129 s each on 16 vCPUs (AMD EPYC).", "HSE06-D3(BJ) single point in VASP, after a rough start in RPBE, 4 runs (132 to 136 atoms): 286 to 450 s each on 32 vCPUs (AMD EPYC, Intel Xeon).", "rev-vdW-DF2 single point of a molecule in VASP, after a rough start in RPBE, 2 runs (2 to 4 atoms): 33 to 34 s each on 8 vCPUs (AMD EPYC).", "RPBE single point of a molecule in VASP, after a rough start in RPBE, 2 runs (2 to 4 atoms): 18 to 20 s each on 8 vCPUs (AMD EPYC).", "HSE06-D3(BJ) single point of a molecule in VASP, after a rough start in RPBE, 2 runs (2 to 4 atoms): 27 to 30 s each on 8 vCPUs (AMD EPYC).", "r²SCAN+rVV10 force constants by finite differences in VASP, 3 runs (132 to 136 atoms): 5,672 to 7,055 s each on 32 vCPUs (AMD EPYC, Intel Xeon).", "r²SCAN+rVV10 force constants by finite differences in VASP, 2 runs (2 to 4 atoms): 263 to 451 s each on 8 vCPUs (AMD EPYC)."]}